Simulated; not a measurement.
{"material": "amorphous Sr₀.₈Ti₀.₂O₁.₂ on GaN", "family": "amorphous insulators on GaN and silicon carbide", "design": {"channel": "GaN", "host": "Sr", "guest": "Ti", "share": 0.2, "nitrogen": 0}, "what": "one cell of amorphous Sr₀.₈Ti₀.₂O₁.₂", "formula": "Sr36Ti9O54", "method": "Quenched from the melt with the learned potential PET-MAD, which also gave the vibrations, and relaxed with its cell in r²SCAN (our DFT code). The gap with vibrations is from one snapshot, so its difference from the gap at rest is noisy. A gap is at Γ. It passes over one filled level for every 20 anions, and up to as many empty ones that are spread over fewer than ten atoms. The optical permittivity is from r²SCAN in VASP.", "check_against_measurements": {"summary": "Barriers for holes were compared with 18 photoemission values from three groups, mostly of simple oxides on GaN. A change of insulator within one group's values was 0.63 eV off, against 1.03 eV for predicting no change, but among the metal oxides alone it was hardly better than predicting no change. Barriers for electrons failed the same check (1.6 eV off, no better than no change), and oxynitrides, the interface's own dipole and the other properties are unchecked.", "properties": {"barrier for holes": {"bar": "missed, with an error in a change of 0.63 eV, where 0.5 was allowed and predicting no change gives 1.03", "least_change_taken_as_resolved": "0.65 eV"}}, "failed": {"barrier for electrons": "an error in a change of 1.63 eV, against a bar of 0.50 and 1.60 for predicting no change"}}, "known_limit": "Against 12 measured cases on GaN and SiC, ten of this method's conduction edges were within about 0.8 eV, as often high as low. MgO's was about 3 eV too low, and that of an oxide of Al and Ti 1.5 eV too high. So a change in the barrier for electrons between insulators was no better than predicting none.", "caveats": ["By our own rule, a cell is partly crystallised if its cations' strongest Bragg peak is over half a perfect crystal's. Glassy ones have 0.15 to 0.4 of it, and some lie between.", "The hybrid's gaps of these glasses can miss those of real films by about 2 eV either way. Silica's is 9.9 eV against a measured 8.9 (Afanas'ev and Stesmans, 2000), and MgO's barriers on GaN are 2.3 eV for holes and 0.1 for electrons, against a measured 1.2 and 2.8 (Supardan and colleagues, 2019)."], "quench_ps": 13.8, "partly_crystallised": false, "density_g_cm3": 4.089, "optical_permittivity_zz": 3.267, "gap_ev": {"r2scan": 3.092, "hse06": 4.045, "dielectric_dependent_pbe0": 5.244, "dielectric_dependent_pbe0_with_vibrations": 5.002}, "cations": {"Sr": {"anions_around": 5.5, "median_bond_angstrom": 2.538}, "Ti": {"anions_around": 4.111, "median_bond_angstrom": 1.832}}, "largest_force_left_ev_angstrom": 0.051, "structure_from_learned_potential": {"lattice_angstrom": [[12.238, 0.0, 0.0], [0.0, 12.238, 0.0], [0.0, 0.0, 12.238]], "sites_fractional": [["Sr", 0.0854, 0.8012, 0.7661], ["O", 0.4763, 0.662, 0.2917], ["O", 0.5116, 0.1712, 0.0888], ["Sr", 0.4837, 0.3103, 0.9556], ["Sr", 0.3603, 0.7491, 0.9289], ["Sr", 0.9898, 0.5311, 0.9204], ["Sr", 0.168, 0.7484, 0.4886], ["Sr", 0.4464, 0.8331, 0.4977], ["O", 0.2008, 0.8674, 0.9181], ["O", 0.265, 0.5312, 0.466], ["O", 0.0011, 0.4408, 0.1245], ["Sr", 0.4579, 0.5199, 0.4449], ["O", 0.9287, 0.0729, 0.594], ["Ti", 0.2518, 0.4706, 0.8967], ["O", 0.1363, 0.3783, 0.8828], ["Sr", 0.6305, 0.3101, 0.2196], ["Sr", 0.779, 0.357, 0.7743], ["O", 0.6975, 0.8285, 0.631], ["Sr", 0.1489, 0.5183, 0.2975], ["Sr", 0.3967, 0.4853, 0.1766], ["O", 0.7731, 0.4706, 0.1984], ["O", 0.1115, 0.3052, 0.561], ["Ti", 0.9843, 0.3299, 0.4781], ["O", 0.3324, 0.4907, 0.7738], ["Sr", 0.4732, 0.1181, 0.4845], ["Sr", 0.7913, 0.7744, 0.8205], ["Ti", 0.3663, 0.7486, 0.2348], ["O", 0.8198, 0.251, 0.138], ["Sr", 0.3126, 0.9907, 0.7462], ["Sr", 0.9046, 0.551, 0.5987], ["Sr", 0.2794, 0.3164, 0.4425], ["O", 0.8175, 0.428, 0.9691], ["Ti", 0.9348, 0.0486, 0.7391], ["O", 0.5667, 0.9174, 0.3628], ["Sr", 0.7738, 0.1747, 0.5093], ["Sr", 0.3956, 0.038, 0.0103], ["O", 0.3952, 0.8502, 0.1263], ["Sr", 0.0989, 0.0222, 0.9829], ["O", 0.7885, 0.0123, 0.3934], ["O", 0.6186, 0.1692, 0.6406], ["Sr", 0.9031, 0.099, 0.2374], ["O", 0.7182, 0.9287, 0.9119], ["O", 0.3177, 0.4043, 0.0118], ["O", 0.2724, 0.6523, 0.1732], ["O", 0.451, 0.9778, 0.6124], ["Sr", 0.2272, 0.9837, 0.2627], ["Sr", 0.5218, 0.5563, 0.7587], ["Ti", 0.8592, 0.3908, 0.1087], ["O", 0.2882, 0.1179, 0.3948], ["O", 0.2337, 0.113, 0.1036], ["Ti", 0.6774, 0.6892, 0.5879], ["Ti", 0.5099, 0.2511, 0.7019], ["Sr", 0.1248, 0.0577, 0.5299], ["O", 0.532, 0.6578, 0.572], ["O", 0.8648, 0.8041, 0.2871], ["Sr", 0.8661, 0.8893, 0.5234], ["Sr", 0.1237, 0.7375, 0.0519], ["O", 0.8702, 0.3365, 0.5732], ["O", 0.2401, 0.3573, 0.2449], ["O", 0.4636, 0.3654, 0.3281], ["O", 0.5527, 0.4274, 0.0865], ["O", 0.7127, 0.9973, 0.173], ["O", 0.7634, 0.6633, 0.4665], ["O", 0.4225, 0.2893, 0.5881], ["O", 0.9521, 0.7303, 0.9406], ["O", 0.4448, 0.1656, 0.8065], ["Sr", 0.6606, 0.7527, 0.2965], ["O", 0.7275, 0.6043, 0.6984], ["Sr", 0.852, 0.8584, 0.0762], ["Sr", 0.8786, 0.5913, 0.3085], ["O", 0.8574, 0.1638, 0.8028], ["Sr", 0.3777, 0.2118, 0.2289], ["O", 0.5771, 0.365, 0.7782], ["Sr", 0.6699, 0.5627, 0.031], ["O", 0.0778, 0.075, 0.7751], ["O", 0.9265, 0.0443, 0.0516], ["O", 0.1921, 0.6045, 0.9222], ["Sr", 0.0361, 0.2794, 0.7463], ["O", 0.0509, 0.9148, 0.4079], ["O", 0.9909, 0.4688, 0.4214], ["Sr", 0.5926, 0.9835, 0.7479], ["O", 0.9504, 0.4524, 0.7532], ["O", 0.0624, 0.8899, 0.1693], ["O", 0.9568, 0.2193, 0.3882], ["O", 0.7054, 0.7308, 0.1166], ["Ti", 0.6643, 0.0187, 0.3113], ["O", 0.9133, 0.9004, 0.7323], ["O", 0.4501, 0.9138, 0.8711], ["Sr", 0.5829, 0.8446, 0.0199], ["O", 0.6218, 0.1552, 0.353], ["O", 0.0651, 0.6588, 0.6283], ["Sr", 0.7609, 0.1093, 0.9915], ["O", 0.3048, 0.8199, 0.3501], ["O", 0.1983, 0.8927, 0.6187], ["Sr", 0.1531, 0.3044, 0.0846], ["O", 0.5442, 0.6688, 0.9128], ["Ti", 0.008, 0.8288, 0.2937], ["Sr", 0.1788, 0.5004, 0.6377], ["O", 0.0576, 0.6922, 0.3135]]}, "structure_after_r2scan": {"lattice_angstrom": [[12.805, -0.234, 0.05], [-0.234, 11.916, 0.082], [0.05, 0.082, 11.847]], "sites_fractional": [["Sr", 0.0823, 0.8334, 0.7783], ["O", 0.4891, 0.6561, 0.2873], ["O", 0.4914, 0.157, 0.0737], ["Sr", 0.4726, 0.3015, 0.936], ["Sr", 0.3721, 0.7397, 0.9375], ["Sr", 0.9885, 0.537, 0.9381], ["Sr", 0.1802, 0.7879, 0.504], ["Sr", 0.4952, 0.7937, 0.4828], ["O", 0.2245, 0.8794, 0.9293], ["O", 0.3011, 0.5222, 0.5097], ["O", 0.9471, 0.4761, 0.1466], ["Sr", 0.477, 0.4844, 0.4314], ["O", 0.8703, 0.0682, 0.6094], ["Ti", 0.2296, 0.4388, 0.9362], ["O", 0.1058, 0.3607, 0.9675], ["Sr", 0.6009, 0.2714, 0.1961], ["Sr", 0.7906, 0.3758, 0.7554], ["O", 0.6816, 0.8076, 0.6368], ["Sr", 0.2022, 0.5514, 0.3348], ["Sr", 0.4488, 0.5105, 0.1253], ["O", 0.7474, 0.5191, 0.2183], ["O", 0.0908, 0.28, 0.585], ["Ti", 0.989, 0.3408, 0.4922], ["O", 0.2697, 0.4087, 0.7923], ["Sr", 0.4656, 0.1097, 0.4641], ["Sr", 0.8023, 0.7748, 0.8337], ["Ti", 0.3926, 0.754, 0.2332], ["O", 0.8028, 0.2802, 0.1566], ["Sr", 0.3408, 0.9832, 0.7334], ["Sr", 0.9302, 0.5827, 0.6157], ["Sr", 0.2602, 0.3067, 0.4739], ["O", 0.8105, 0.449, 0.9611], ["Ti", 0.8856, 0.038, 0.7601], ["O", 0.6109, 0.8689, 0.3387], ["Sr", 0.7674, 0.1862, 0.4935], ["Sr", 0.3733, 0.0125, 0.0196], ["O", 0.4416, 0.8436, 0.1167], ["Sr", 0.1019, 0.0293, 0.9948], ["O", 0.7961, 0.0136, 0.3831], ["O", 0.6205, 0.1644, 0.6166], ["Sr", 0.8952, 0.1151, 0.243], ["O", 0.7711, 0.9783, 0.865], ["O", 0.3246, 0.3854, 0.0349], ["O", 0.2982, 0.6626, 0.1648], ["O", 0.4621, 0.9503, 0.5881], ["Sr", 0.2173, 0.9897, 0.2945], ["Sr", 0.4362, 0.5034, 0.7148], ["Ti", 0.81, 0.4293, 0.1158], ["O", 0.2975, 0.1367, 0.3877], ["O", 0.2299, 0.0888, 0.1227], ["Ti", 0.6893, 0.6601, 0.6062], ["Ti", 0.5243, 0.2524, 0.6786], ["Sr", 0.0668, 0.0635, 0.57], ["O", 0.5563, 0.6108, 0.5729], ["O", 0.8704, 0.7824, 0.2696], ["Sr", 0.8411, 0.8761, 0.5209], ["Sr", 0.1377, 0.74, 0.0623], ["O", 0.8614, 0.3593, 0.5556], ["O", 0.194, 0.3649, 0.2883], ["O", 0.4604, 0.3726, 0.2758], ["O", 0.5944, 0.4103, 0.0486], ["O", 0.7262, 0.0083, 0.1542], ["O", 0.7882, 0.6581, 0.4939], ["O", 0.4455, 0.3099, 0.5646], ["O", 0.9724, 0.7513, 0.9473], ["O", 0.4471, 0.1619, 0.7733], ["Sr", 0.6798, 0.7061, 0.2314], ["O", 0.7518, 0.5957, 0.7292], ["Sr", 0.8713, 0.8762, 0.0699], ["Sr", 0.9036, 0.5736, 0.324], ["O", 0.8587, 0.1928, 0.8058], ["Sr", 0.3257, 0.2498, 0.2002], ["O", 0.58, 0.3683, 0.7617], ["Sr", 0.6477, 0.5579, 0.9276], ["O", 0.0286, 0.0582, 0.7886], ["O", 0.9408, 0.0859, 0.0582], ["O", 0.1919, 0.5857, 0.9412], ["Sr", 0.0392, 0.2694, 0.7955], ["O", 0.0387, 0.9165, 0.416], ["O", 0.0332, 0.4858, 0.4601], ["Sr", 0.6012, 0.9785, 0.7212], ["O", 0.9793, 0.4544, 0.7557], ["O", 0.0547, 0.8961, 0.1681], ["O", 0.9671, 0.2486, 0.3738], ["O", 0.7048, 0.7502, 0.0266], ["Ti", 0.6781, 0.9992, 0.3015], ["O", 0.9103, 0.8801, 0.7117], ["O", 0.476, 0.9069, 0.8669], ["Sr", 0.6045, 0.9131, 0.0171], ["O", 0.6192, 0.1271, 0.3477], ["O", 0.092, 0.6824, 0.6431], ["Sr", 0.7867, 0.1555, 0.9873], ["O", 0.3303, 0.8234, 0.352], ["O", 0.1894, 0.9344, 0.6288], ["Sr", 0.0585, 0.3191, 0.1677], ["O", 0.4646, 0.5783, 0.8964], ["Ti", 0.0052, 0.8269, 0.2949], ["Sr", 0.159, 0.5015, 0.6545], ["O", 0.0741, 0.6997, 0.3125]]}, "run_times": ["r²SCAN and HSE06 on the channel's crystal in our DFT code (4 atoms): 11 s on 16 vCPUs (Intel Xeon).", "melt, quench and vibrations of the glass with PET-MAD, 6 runs (99 atoms): 885 to 2,100 s each on 4 vCPUs (AMD EPYC, Intel Xeon).", "r²SCAN relaxation of the glass in our DFT code, 6 runs (99 atoms): 234 to 1,157 s each on 16 vCPUs (AMD EPYC, Intel Xeon).", "levels of the glass in our DFT code, once with HSE06 and twice with dielectric-dependent PBE0, 6 runs (99 atoms): 271 to 431 s each on 16 vCPUs (AMD EPYC).", "melt and quench of the insulator on the channel with PET-MAD, 10 runs (287 atoms): 974 to 1,603 s each on 16 vCPUs (AMD EPYC, Intel Xeon).", "r²SCAN relaxation of the stack in our DFT code, 10 runs (377 atoms): 623 to 3,344 s each on 16 vCPUs (AMD EPYC, Intel Xeon)."]}